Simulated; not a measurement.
{"formula": "Rh2Ir", "space_group": "Immm", "property": "relaxed structure and formation energy", "method": {"name": "r²SCAN", "program": "our DFT code", "known_error": "On alloys and other crystals with few anions or none in our tests, it missed measured formation enthalpies by 0.05 eV per atom and volumes by 1.5% on average. Its competing phases and elements may have used any of our builds. Put on one zero, their energies agreed within 0.13 meV per atom in nine of ten, but about one magnetic run in fifty ended in another state."}, "notes": ["A learned potential took the relaxation's first steps, and DFT finished it. No distortion of lower symmetry was looked for, except any that an order of spins or orbitals brings, so the crystal may be unstable against one.", "The values with spin–orbit coupling rest on a further run, with no atom moved. All the others leave it out. In our tests on six compounds, our DFT code and VASP differed by 0.01 eV per atom on average in the coupling's effect on the formation energy.", "The hull is built from a list of measured and predicted phases of these elements, in the same method. Most of those were relaxed by a learned potential and then loosely by DFT, which in a few left the potential's cell as it was.", "In our tests the cohesive energies of 22 transition metals missed by 0.4 eV per atom on average, and a compound carries its elements' errors in proportion.", "The states at the Fermi level are averaged over about 0.1 eV.", "The formation energy is relative to fcc Rh and fcc Ir.", "Our list of phases has no other structure of this formula, so none was compared."], "values": {"formation_energy_eV_per_atom": -0.025, "energy_above_hull_meV_per_atom": 0, "cohesive_energy_eV_per_atom": 6.03, "band_gap_eV": 0.0, "states_at_fermi_level_per_eV_per_atom": 1.04, "unenhanced_sommerfeld_coefficient_mJ_per_K2_per_mol_of_atoms": 2.46, "density_g_per_cm3": 15.9, "volume_Å3_per_atom": 13.86, "magnetic_order": "none", "formation_energy_with_spin_orbit_eV_per_atom": -0.038, "band_gap_with_spin_orbit_eV": 0.0, "states_at_fermi_level_with_spin_orbit_per_eV_per_atom": 1.03, "dimensions_of_bonding": 3, "is_polar": false, "nearest_neighbours_Å": {"Rh–Rh": 2.66, "Rh–Ir": 2.69}, "neighbours": {"Rh": "7 Rh (1 at 2.66, 2 at 2.70 and 4 at 2.71 Å) and 5 Ir (4 at 2.69 and 1 at 2.71 Å) [cuboctahedron]", "Ir": "10 Rh (8 at 2.69 and 2 at 2.71 Å) and 2 Ir at 2.70 Å [cuboctahedron]"}, "lowest_mixture_of_other_formulas": [{"formula": "Rh3Ir2", "space_group": "C2/m", "share_of_atoms": 0.667, "formation_energy_eV_per_atom": -0.026, "structure_is_from": "our own calculations"}, {"formula": "Rh4Ir", "space_group": "I4/m", "share_of_atoms": 0.333, "formation_energy_eV_per_atom": -0.018, "structure_is_from": "Alexandria"}], "energy_above_that_mixture_meV_per_atom": -2}, "structure": {"cell": {"a": 2.697, "b": 3.817, "c": 8.08}, "sites": [["Rh", "4i", 0, 0, 0.3351], ["Ir", "2a", 0, 0, 0]], "relaxed_in": "r²SCAN", "before_relaxation": {"source": "a calculated one from the Alexandria database", "space_group": "Immm", "cell": {"a": 2.724, "b": 3.852, "c": 8.16}, "sites": [["Rh", "4i", 0, 0, 0.3353], ["Ir", "2a", 0, 0, 0]]}}, "notes_on_the_results": {"notes": ["The relaxed crystal is itself among the listed phases, one from Alexandria.", "No lower state came from starting with parallel or opposed spins."]}, "run_times": {"relaxation_and_ground_state": ["The learned potential PET-MAD, first guess at the structure, which DFT may not use (3 atoms): 10 s on 4 vCPUs (AMD EPYC).", "Our DFT code, r²SCAN single point, 17 runs: from 7 s (3 atoms, 192 k-points, spin-polarised) to 42 s (6 atoms, 512 k-points, spin-polarised, light settings) on 4 vCPUs (Intel Xeon), summing to 5.4 min.", "Our DFT code, r²SCAN relaxation (3 atoms, 960 k-points, 5 steps): 13 s on 4 vCPUs (Intel Xeon).", "Our DFT code, r²SCAN relaxation (3 atoms, 5,488 k-points, 5 steps): 21 s on 16 vCPUs (Intel Xeon).", "Our DFT code, r²SCAN single point with band energies (3 atoms, 1,080 k-points, bands at 711 k-points): 14 s on 4 vCPUs (Intel Xeon).", "Our DFT code, r²SCAN single point with density of states (3 atoms, 3,087 k-points): 26 s on 4 vCPUs (Intel Xeon).", "Our DFT code, r²SCAN+SOC single point with density of states (3 atoms, 3,087 k-points): 40 s on 16 vCPUs (Intel Xeon).", "Together these used 42 vCPU-minutes."]}}